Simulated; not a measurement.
{"formula": "ZnBe2Te3", "space_group": "Cc", "property": "Seebeck coefficient against doping and temperature", "of": {"carriers": "holes"}, "method": {"name": "Boltzmann equation at a constant relaxation time, on HSE06's bands with spin–orbit coupling, as our own script fitted them to its levels and r²SCAN's", "program": "The DFT code and BoltzTraP2 26.3.1"}, "notes": ["BoltzTraP2 interpolated the bands from 502 k-points that symmetry leaves distinct, and misses further points near the edges by about 1 meV.", "Each mass is that of one parabolic band with as many holes and the same conductivity or Seebeck coefficient.", "The values without an axis are for grains of all orientations side by side. In so low a symmetry the axes are the conductivity's principal ones, which are found anew at each doping and temperature.", "While one sign of carrier conducts, the coefficient depends on how the relaxation time changes with energy, and not on its length. The second set of values has scattering in proportion to the density of states, which in doped crystals missed measurements by more, nearly always falling short, and sometimes had the wrong sign.", "The highest power factor is sought among the dopings of 10¹⁷ to 10²¹ per cm³ that give the coefficient the carriers' own sign, and leave the Fermi level within 0.5 eV of the gap.", "Doping only moves the Fermi level in the static crystal's bands, which is crude at 10²¹ per cm³. Phonon drag and polarons are left out, and whether the crystal can be so doped or so heated isn't calculated.", "The remaining notes are on the crystal's structure and ground state.", "The gap in r²SCAN is typically 20 to 30% too narrow, by our tests.", "With spin–orbit coupling a gap in r²SCAN is usually too narrow, so it needn't be nearer the real one than the gap without."], "caution": "Some of these results are doubtful; see the notes after them.", "values": {"net_doping_per_cm3": [1e+18, 1e+19, 1e+20, 1e+21], "seebeck_coefficient_microvolt_per_K": {"300 K": [445, 251, 89, 28], "600 K": [537, 340, 160, 55], "900 K": [597, 400, 213, 79]}, "seebeck_coefficient_with_scattering_by_density_of_states_microvolt_per_K": {"300 K": [390, 202, 51, 9], "600 K": [478, 282, 106, 18], "900 K": [531, 334, 149, 30]}, "seebeck_coefficient_by_axis_microvolt_per_K": {"best conducting": {"300 K": [437, 244, 88, 28], "600 K": [533, 336, 159, 55], "900 K": [594, 397, 211, 80]}, "second": {"300 K": [447, 252, 90, 28], "600 K": [538, 341, 161, 55], "900 K": [598, 400, 213, 80]}, "third": {"300 K": [452, 256, 91, 28], "600 K": [540, 343, 162, 55], "900 K": [599, 401, 213, 78]}}, "conductivity_over_relaxation_time_1e18_per_ohm_m_s": {"300 K": [0.066, 0.67, 6.3, 47], "600 K": [0.063, 0.63, 5.9, 46], "900 K": [0.058, 0.58, 5.6, 45]}, "conductivity_over_relaxation_time_by_axis_1e18_per_ohm_m_s": {"best conducting": {"300 K": [0.074, 0.73, 6.5, 48], "600 K": [0.066, 0.66, 6.1, 47], "900 K": [0.061, 0.6, 5.8, 46]}, "second": {"300 K": [0.065, 0.65, 6.3, 47], "600 K": [0.062, 0.62, 5.9, 46], "900 K": [0.058, 0.58, 5.6, 45]}, "third": {"300 K": [0.061, 0.62, 6.1, 46], "600 K": [0.06, 0.6, 5.8, 45], "900 K": [0.056, 0.56, 5.5, 44]}}, "fermi_level_below_the_valence_band_top_eV": {"300 K": [-0.06, 0.0, 0.11, 0.42], "600 K": [-0.19, -0.07, 0.09, 0.41], "900 K": [-0.34, -0.16, 0.05, 0.4]}, "conductivity_mass_in_electron_masses": {"300 K": [0.42, 0.42, 0.45, 0.6], "600 K": [0.45, 0.45, 0.47, 0.61], "900 K": [0.48, 0.48, 0.5, 0.62]}, "seebeck_mass_in_electron_masses": {"300 K": [0.69, 0.68, 0.68, 0.93], "600 K": [0.7, 0.7, 0.72, 0.93], "900 K": [0.74, 0.74, 0.77, 0.92]}, "highest_power_factor_over_relaxation_time_1e10_W_per_m_K2_s": {"300 K": 5.5, "600 K": 16, "900 K": 31}, "doping_at_that_power_factor_per_cm3": {"300 K": 4e+19, "600 K": 2e+20, "900 K": 4e+20}, "seebeck_coefficient_at_that_power_factor_microvolt_per_K": {"300 K": 142, "600 K": 115, "900 K": 119}, "gap_of_these_bands_eV": 2.47}, "structure": {"cell": {"a": 7.108, "b": 12.336, "c": 7.1, "beta": 109.23}, "sites": [["Zn", "4a", 0, 0.0858, 0], ["Be", "4a", 0.0001, 0.4168, 0.0009], ["Be", "4a", 0.0013, 0.2538, 0.5014], ["Te", "4a", 0.1082, 0.4181, 0.3688], ["Te", "4a", 0.1328, 0.26, 0.8704], ["Te", "4a", 0.1368, 0.0931, 0.39]], "relaxed_in": "r²SCAN", "starting_structure": "a calculated one from the Alexandria database"}, "ground_state": {"method": "r²SCAN", "program": "dft", "energy_above_hull_meV_per_atom": 10, "magnetic_order": "none"}, "notes_on_the_results": {"notes": ["The bands are r²SCAN's, corrected by a fit to HSE06's own levels at 38 k-points. Near the edges the fit misses a point that is left out of it by about 5 meV, on average.", "The bands have a gap of 2.47 eV, against a gap of 2.12 eV in r²SCAN with spin–orbit coupling.", "Within 0.3 eV of their top, the valence bands have maxima at Γ (one valley, shared by 2 bands)."], "on_the_method": {"known_error": "In our only tests with gaps over 1 eV in r²SCAN, on three oxides and TiCoSb, whose gaps reach 2.2 eV, it fell short of all 14 measured coefficients, typically by a third."}}, "run_times": {"this_property": ["r²SCAN+SOC single point with band energies, 10 runs (12 atoms, 36 k-points): from 16 s (bands at 5 k-points) to 77 s (bands at 87 k-points) on 16 vCPUs (AMD EPYC), summing to 8.3 min.", "Gaussian-process model of a hybrid's correction to the bands, 3 runs: 4 to 5 s each on 4 vCPUs (AMD EPYC), summing to 13 s.", "HSE06+SOC single point with band energies, 2 runs (12 atoms, 18 k-points, light settings): 5.0 min (bands at 12 k-points) and 6.8 min (bands at 18 k-points) on 16 vCPUs (AMD EPYC).", "BoltzTraP2, band interpolation and Boltzmann transport (12 atoms, 20 bands, 502 irreducible k-points): 35 s on 4 vCPUs (AMD EPYC).", "BoltzTraP2, band interpolation and search for valleys (12 atoms, 20 bands, 502 irreducible k-points): 22 s on 4 vCPUs (AMD EPYC).", "Together these used 5.4 vCPU-hours."]}}